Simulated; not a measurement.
{"material": "amorphous Ge₄₂Se₅₈", "family": "infrared chalcogenide glasses", "design": {"base": "Ge", "second": "Se", "second_percent": 58, "third": null, "third_percent": 0, "fourth": null, "fourth_percent": 0}, "nominal_atomic_percent": {"Ge": 42.0, "Se": 58.0}, "method": "One cell of this glass, which learned potentials quenched from the melt and DFT then relaxed. One cell's values scatter about the glass's. The melts were cooled under a load, which was chosen to bring six trial glasses near their measured densities. So fast a quench leaves more disorder than a real glass has, and the composition may really crystallise or unmix. VASP then calculated the cells in r²SCAN+rVV10 at one k-point, without spin. A cell counts as relaxed if no force is over 0.15 eV/Å. A learned potential proposes how the ions follow a strain or a field, and directions in which it slides are pinned. That can leave one cell's modulus a fifth too high. The moduli are Voigt's averages, an upper bound. Neighbours are counted within 0.4 Å of the sum of their covalent radii but not across four-membered rings, and their means are over the atoms. The mean bond length averages each kind of bond's median. The formation energy is from the elements' crystals and molecules, whose runs had their own cutoff and k-meshes, with no correction. The electrons' responses are plain r²SCAN's. The spectrum is of independent electrons on a finer mesh, with the empty bands raised by HSE06's shift. Tauc's line is fitted where α is 100,000 to 400,000 per cm. The index is at 1550 nm, from that spectrum alone. The index leaves out the defects' absorption, below the Tauc gap or under 0.25 eV in r²SCAN. A nearly gapless cell's index can be a fifth from the others'.", "check_against_measurements": {"summary": "Against measurements on chalcogenide films and glasses, this method's mean error, and its root-mean-square error in a change, were: density 3% low and 4% (32 cases, and 1 with no value); Young's modulus 14% low and 20% (32 cases); index 7% high and 11% (18 cases); dielectric constant κ 4% high and 24% (8 cases, and 2 with no value); Tauc gap 22% low and 29% (27 cases). Over amorphous materials of all sorts, they were 1% high and 2% for 50 bond lengths, and 1% high and 13% for 53 coordination numbers. Between like materials the Tauc gap did no better than predicting no change. There were too few cases to judge dielectric constant κ. No formation energy or thermal conductivity was compared.", "properties": {"density": {"bar": "met", "least_change_taken_as_resolved": "10%"}, "Young's modulus": {"bar": "missed, with an error in a change of 20%, against a bar of 13% and 44% for predicting no change", "least_change_taken_as_resolved": "22%"}, "refractive index": {"bar": "missed, with an error in a change of 11%, against a bar of 3.5% and 22% for predicting no change", "least_change_taken_as_resolved": "13%"}, "mean bond length": {"bar": "missed, with an error in a change of 2.7% among films, against a bar of 2% and 22% for predicting no change", "least_change_taken_as_resolved": "4%"}, "mean coordination number": {"bar": "missed, with an error in a change of 13% (15% among films), against a bar of 10% and 69% for predicting no change", "least_change_taken_as_resolved": "17%"}}, "failed": {"Tauc gap, between like materials": "an error in a change of 29%, against a bar of 9% and 24% for predicting no change"}}, "atoms_in_the_cell": {"Ge": 42, "Se": 58}, "density_g_per_cm3": 4.583, "youngs_modulus_gpa": 22.722, "mean_coordination": 2.8, "mean_bond_length_angstrom": 2.459, "formation_energy_ev_per_atom": -0.169, "static_dielectric_constant": 16.173, "refractive_index": 2.98, "tauc_gap_ev": 1.203, "bulk_modulus_gpa": 18.323, "shear_modulus_gpa": 8.784, "electronic_dielectric_constant": 8.39, "hse06_gap_between_levels_at_gamma_ev": 1.351, "failures": [], "structure_from_the_learned_potential": {"cubic_cell_side_angstrom": 14.023, "positions_angstrom": {"Ge": [[6.96, 13.751, 3.659], [11.872, 12.72, 10.718], [12.98, 2.822, 6.312], [5.46, 11.745, 12.317], [8.049, 9.573, 10.605], [0.302, 0.224, 1.601], [4.851, 8.378, 12.678], [4.726, 11.547, 6.486], [1.644, 9.729, 6.431], [8.932, 5.993, 10.379], [11.689, 4.959, 3.215], [4.07, 13.996, 9.307], [5.416, 4.555, 5.595], [10.041, 12.788, 0.745], [3.986, 1.219, 13.004], [6.103, 1.811, 1.954], [8.267, 13.214, 10.415], [7.71, 2.895, 12.571], [10.589, 0.831, 8.046], [3.119, 4.398, 12.819], [11.104, 1.352, 3.827], [3.144, 4.889, 2.702], [6.493, 13.782, 8.786], [13.963, 0.38, 8.355], [1.874, 6.865, 11.123], [6.764, 3.443, 8.792], [1.509, 7.267, 0.361], [9.678, 8.895, 3.167], [8.1, 7.195, 5.56], [13.352, 8.853, 9.229], [11.111, 8.193, 12.157], [11.89, 9.238, 5.787], [6.996, 5.667, 2.606], [3.849, 2.397, 2.973], [0.886, 7.686, 3.594], [3.402, 12.629, 2.456], [11.283, 2.019, 0.378], [13.988, 1.722, 12.021], [9.685, 12.195, 3.991], [0.947, 10.551, 2.757], [10.06, 5.344, 13.859], [2.077, 1.646, 6.766]], "Se": [[0.521, 6.783, 9.178], [5.289, 5.107, 7.871], [5.901, 2.805, 10.855], [8.997, 9.176, 12.721], [7.715, 4.672, 4.876], [9.492, 10.28, 5.354], [0.994, 3.922, 6.453], [13.036, 0.697, 5.323], [0.781, 5.477, 2.748], [4.502, 2.392, 5.293], [11.654, 12.682, 2.803], [2.247, 0.646, 3.469], [2.39, 8.886, 12.308], [3.02, 12.834, 7.5], [1.67, 1.558, 13.944], [11.296, 8.657, 8.12], [0.96, 11.529, 4.955], [9.026, 4.202, 8.865], [7.116, 1.561, 7.374], [7.29, 8.079, 3.322], [13.178, 8.982, 2.593], [5.808, 3.368, 0.056], [7.78, 7.684, 9.202], [8.885, 13.979, 5.263], [12.447, 0.225, 13.406], [5.349, 11.854, 4.229], [11.009, 3.779, 5.373], [3.026, 2.06, 9.121], [5.682, 10.028, 10.628], [0.745, 7.569, 5.958], [3.824, 6.111, 0.651], [5.03, 10.441, 0.169], [12.059, 12.775, 8.156], [4.224, 6.229, 4.399], [3.979, 9.294, 6.583], [2.746, 8.962, 2.794], [9.342, 4.626, 1.98], [11.401, 7.253, 0.306], [1.069, 11.896, 0.834], [6.788, 11.772, 7.57], [11.234, 6.332, 10.691], [0.316, 13.632, 10.702], [7.418, 13.092, 12.62], [12.462, 2.449, 8.686], [8.086, 11.885, 2.233], [3.495, 12.893, 11.465], [3.894, 5.736, 10.865], [12.91, 9.606, 11.517], [10.56, 7.175, 4.804], [9.255, 1.11, 1.136], [0.853, 10.545, 8.545], [12.684, 2.749, 2.146], [11.27, 3.673, 12.707], [0.709, 5.482, 12.684], [7.967, 5.6, 12.583], [5.015, 13.834, 0.872], [10.005, 0.775, 10.564], [9.354, 11.241, 9.538]]}}, "structure_relaxed_by_dft": {"cubic_cell_side_angstrom": 14.035, "positions_angstrom": {"Ge": [[6.472, 13.367, 3.473], [11.927, 12.717, 10.63], [13.175, 2.842, 6.253], [5.502, 11.915, 12.352], [8.041, 9.598, 10.595], [0.338, 13.983, 1.168], [4.932, 8.477, 12.598], [4.769, 11.344, 6.497], [1.615, 9.675, 6.812], [8.922, 6.022, 10.454], [11.8, 4.968, 3.218], [4.172, 13.957, 9.219], [5.434, 4.495, 5.642], [9.967, 12.811, 0.746], [3.751, 1.348, 12.787], [6.011, 1.747, 1.832], [8.372, 13.213, 10.317], [7.721, 2.856, 12.544], [10.771, 0.747, 7.783], [3.135, 4.498, 13.111], [11.116, 1.294, 3.882], [3.079, 4.959, 2.825], [6.582, 13.772, 8.708], [0.076, 0.293, 8.262], [1.872, 6.839, 11.282], [6.84, 3.415, 8.815], [1.568, 7.525, 0.522], [9.819, 8.953, 3.072], [8.129, 7.345, 5.445], [13.367, 8.814, 9.481], [11.036, 8.205, 12.322], [12.097, 9.252, 5.795], [7.027, 5.549, 2.657], [3.781, 2.376, 2.884], [0.782, 7.897, 3.719], [3.106, 12.523, 1.849], [11.241, 1.996, 0.431], [13.872, 1.814, 11.935], [9.443, 12.216, 3.943], [0.983, 10.971, 3.044], [9.969, 5.33, 13.98], [2.254, 1.572, 6.588]], "Se": [[0.464, 6.715, 9.374], [5.351, 5.059, 7.915], [5.889, 2.85, 10.855], [8.866, 9.152, 12.767], [7.751, 4.703, 4.982], [9.49, 10.274, 5.277], [1.222, 3.872, 6.345], [13.11, 0.68, 5.303], [0.706, 5.663, 2.824], [4.59, 2.298, 5.217], [11.529, 12.79, 2.948], [2.228, 0.581, 3.211], [2.443, 8.932, 12.317], [3.1, 12.741, 7.474], [1.516, 1.811, 13.894], [11.419, 8.719, 8.194], [0.825, 11.444, 5.514], [9.094, 4.194, 8.996], [7.305, 1.603, 7.359], [7.399, 8.002, 3.103], [13.125, 9.212, 2.739], [5.844, 3.444, 0.045], [7.732, 7.672, 9.246], [8.417, 14.007, 4.988], [12.352, 0.247, 13.303], [5.294, 11.26, 4.227], [11.299, 4.057, 5.513], [3.096, 2.0, 8.969], [5.703, 10.196, 10.606], [0.525, 7.626, 6.1], [3.845, 6.307, 0.854], [5.106, 10.492, 0.125], [12.179, 12.675, 8.081], [4.171, 6.204, 4.602], [3.944, 9.133, 6.926], [2.697, 9.084, 3.073], [9.325, 4.495, 2.065], [11.276, 7.259, 0.466], [1.518, 12.192, 14.004], [6.868, 11.755, 7.491], [11.212, 6.391, 10.813], [0.338, 13.717, 10.685], [7.527, 13.199, 12.553], [12.608, 2.382, 8.592], [7.992, 11.731, 2.073], [3.51, 12.993, 11.42], [3.832, 5.619, 10.98], [12.891, 9.56, 11.77], [10.622, 7.209, 4.717], [9.182, 1.104, 1.182], [0.998, 10.42, 9.024], [12.681, 2.576, 2.247], [11.252, 3.715, 12.825], [0.701, 5.619, 12.955], [7.916, 5.58, 12.635], [4.841, 13.964, 0.546], [10.146, 0.751, 10.366], [9.458, 11.186, 9.54]]}}, "run_times": ["melt and quench on a learned NEP in LAMMPS, and an anneal on PET-MAD-S 1.6, 6 runs (100 atoms): 879 to 1,271 s each on 4 vCPUs (AMD EPYC).", "r²SCAN+rVV10 relaxation in VASP, 6 runs (100 atoms): 599 to 1,491 s each on 16 vCPUs (AMD EPYC, Intel Xeon).", "r²SCAN response to a field in VASP, 4 runs (100 atoms): 952 to 1,137 s each on 16 vCPUs (Intel Xeon).", "r²SCAN+rVV10 force constants in VASP, 4 runs (100 atoms): 426 to 960 s each on 16 vCPUs (AMD EPYC, Intel Xeon).", "r²SCAN+rVV10 elastic constants in VASP, 6 runs (100 atoms): 595 to 1,159 s each on 16 vCPUs (AMD EPYC, Intel Xeon).", "HSE06 levels in VASP, 4 runs (100 atoms): 144 to 221 s each on 16 vCPUs (AMD EPYC, Intel Xeon).", "r²SCAN optical spectrum in VASP, 4 runs (100 atoms): 330 to 411 s each on 16 vCPUs (Intel Xeon)."]}